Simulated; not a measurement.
{"formula": "CuCr2WO8", "space_group": "Cmmm", "property": "magnetic ground state among collinear orders", "method": {"name": "r²SCAN+U (U = 3 eV on Cu, 1 eV on Cr and 3 eV on W)", "program": "dft", "known_error": "On oxides and halides with a U in our tests, it told rightly whether a magnet has a net moment or is an antiferromagnet in 158 of 184, missed measured ordered moments by 0.3 μB on average, and gave an order to 10 of 11 that really have none. Its competing phases and elements may have used any of our builds. Put on one zero, their energies agreed within 0.13 meV per atom in nine of ten, but about one magnetic run in fifty ended in another state."}, "notes": ["The moments are spins alone, and a site's is that within a sphere whose radius is about 0.4 of its atom's shortest bond.", "A label such as O1 counts that element's sites, in the structure's order.", "The values with spin–orbit coupling rest on a further run, with no atom moved and the spins started along c. All the others leave it out.", "The polarisation is averaged over about 0.1 eV."], "caution": "Some of these results are doubtful; see the notes after them.", "values": {"magnetic_order": "ferrimagnetic", "kind_of_order_is_decided_in_this_method": true, "net_moment_μB_per_formula_unit": 3.0, "magnetisation_T": 0.28, "site_moments_μB": {"Cu": -0.76, "Cr": 1.9, "W": 0.08, "O1": -0.28, "O2": -0.04, "O3": -0.11}, "spin_polarisation_at_fermi_level_percent": 100, "whole_band_gap_of_the_insulating_spin_eV": 2.64, "with_spin_orbit": {"sizes_of_spin_moments_μB": {"Cu": 0.76, "Cr": 1.9, "O": {"from": 0.04, "to": 0.28}}, "net_spin_moment_μB_per_formula_unit": 3.0}, "without_it_on_the_same_k_points": {"sizes_of_spin_moments_μB": {"Cu": 0.76, "Cr": 1.9, "O": {"from": 0.04, "to": 0.28}}, "net_spin_moment_μB_per_formula_unit": 3.0}, "list_of_orders": [{"order": "the ground state's order (spins opposed in none of the Cr–Cr pairs at 2.82 Å, none at 3.02 Å, all of the Cr–Cu pairs at 3.53 Å and all at 3.56 Å)", "energy_meV_per_magnetic_atom": -58}, {"order": "spins opposed in none of the Cr–Cr pairs at 2.82 Å, all at 3.02 Å, all of the Cr–Cu pairs at 3.53 Å and all at 3.56 Å", "energy_meV_per_magnetic_atom": -42}, {"order": "spins opposed in none of the Cr–Cr pairs at 2.82 Å, all at 3.02 Å, all of the Cr–Cu pairs at 3.53 Å and none at 3.56 Å", "energy_meV_per_magnetic_atom": -32}, {"order": "parallel spins", "energy_meV_per_magnetic_atom": 0}, {"order": "spins opposed in all of the Cr–Cr pairs at 2.82 Å, none at 3.02 Å, half of the Cr–Cu pairs at 3.53 Å and half at 3.56 Å", "energy_meV_per_magnetic_atom": 129}]}, "structure": {"cell": {"a": 6.506, "b": 6.439, "c": 5.859}, "sites": [["Cu", "2a", 0, 0, 0], ["Cr", "4l", 0, 0.5, 0.241], ["W", "2d", 0, 0, 0.5], ["O", "4g", 0.3185, 0, 0], ["O", "4h", 0.3007, 0, 0.5], ["O", "8n", 0, 0.2014, 0.2637]], "relaxed_in": "r²SCAN+U (U = 3 eV on Cu, 1 eV on Cr and 3 eV on W)", "starting_structure": "a calculated one from the Alexandria database"}, "ground_state": {"method": "r²SCAN+U", "program": "dft", "energy_above_hull_meV_per_atom": 73}, "notes_on_the_results": {"notes": ["By their coarse meshes of k-points, the list's energies can be several meV off.", "Spins are parallel out to 3.03 Å, and opposed in all of the Cr–Cu pairs at 3.52 Å and in all at 3.55 Å.", "This is the lowest state found from 22 collinear starts. The list's distances and energies, per Cu or Cr atom, are from rougher runs with fewer k-points, on the structure relaxed from parallel spins. With the two compared states relaxed and with the full k-points, this state lies 62 meV per Cu or Cr atom below parallel spins. The list leaves out further states, from −29 up.", "The electrons with a U may settle in several states, and this is the lowest that a search found in this cell.", "It is a half-metal, with its gap in the minority spin.", "The crystal comes out as a metal with its U, which suits insulators: a U favours moments, and an order of charges or orbitals that would open a gap can be missed."]}}